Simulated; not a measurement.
{"formula": "LiTaO3", "space_group": "R3c", "property": "point defect", "of": {"defect": "interstitial P"}, "method": {"name": "HSE06 supercell at one k-point, with the atoms relaxed from where r²SCAN left them after a search in PBEsol, and corrected for its size, with r²SCAN's changes of energy in a larger supercell of 190 atoms", "program": "VASP 6.6.1, with our DFT code for the band gap and the permittivities, and pydefect 0.10.1 for the correction", "known_error": "This sort of defect wasn't checked systematically, but donors' levels deeper than 0.1 eV were 0.3 eV from measured ones on average, and anion vacancies' 0.5 eV; those tests had no larger supercell and no relaxation in the hybrid. This method failed a later check on impurities of many sorts, though it would have passed without the cases in Ge. It missed 11 of 52 measured levels, and we allowed at most a fifth. With each missed one put at a band edge, it was off by 17% of the gap on average, and a guess of mid-gap by 24%. That leaves out 54 more, which it hadn't settled or hadn't been run for. Of the 33 in hosts other than Ge it missed 2, and was off by 9%, against that guess's 24%."}, "notes": ["Charges from +5 to −3 were calculated, in a supercell of 80 atoms whose images lie 10.3 Å apart. There, at one mean-value k-point, away from Γ, VASP relaxed 42 defect structures with PBEsol, and then, with r²SCAN, the best at each charge that the defect held. A relaxation stops, often at its first step in the second functional, once it is predicted to gain under 4 meV more in the first or 8 meV in the second, and that gain is counted. One that runs out of steps may have up to 50 meV left. The size correction (after Kumagai and Oba) uses a static permittivity of 33 to 39 by axis.", "Each charge's spin was chosen at a k-point that splits degenerate levels, and in PBEsol unless another came close there, so a higher one may be the true one. Only its likeliest places were calculated, so a lower one may have been missed. Only the nearest neighbours are listed, so longer bonds may be left out.", "In such a compound of Ta, HSE06's gap may be too wide as well as too narrow, and the levels' depths err with it.", "The remaining notes are on the crystal's structure and ground state.", "In a wide-gap oxide of Ti, V, Nb, Ta, Mo or W, the gap in r²SCAN is typically 0 to 15% below the measured edge of absorption, by our tests.", "With spin–orbit coupling a gap in r²SCAN is usually too narrow, so it needn't be nearer the real one than the gap without."], "caution": "Some of these results are doubtful; see the notes after them.", "values": {"host_band_gap_eV": 5.41, "stable_charges": null, "transition_levels": [{"charges": "+5/+3", "above_valence_band_eV": 2.85, "below_conduction_band_eV": 2.55}, {"charges": "+3/-3", "above_valence_band_eV": null, "below_conduction_band_eV": null}]}, "structure": {"cell": {"a": 5.136, "c": 13.8}, "sites": [["Li", "6a", 0, 0, 0], ["Ta", "6a", 0, 0, 0.2168], ["O", "18b", 0.0471, 0.3437, 0.2856]], "relaxed_in": "r²SCAN", "starting_structure": "a measured one from the Crystallography Open Database"}, "ground_state": {"method": "r²SCAN", "program": "our DFT code", "energy_above_hull_meV_per_atom": 0, "magnetic_order": "none"}, "notes_on_the_results": {"notes": ["VASP then relaxed the perfect cell and ten of the defect's structures in HSE06, on the same lattice. The perfect cell's atoms moved by up to 0.02 Å, which gained 0.08 eV, and the defect's structures were given the same moves beforehand. The valence-band top is the perfect cell's highest level, moved by r²SCAN's step from its k-point to the true top. The gap of 5.41 eV is HSE06's by our DFT code on r²SCAN's structure, plus the 0.02 eV by which relaxing widened it at the cell's k-point. These values leave out spin–orbit coupling, which narrows the ground state's gap by 0.13 eV.", "With r²SCAN, VASP also relaxed the states that are stable or nearly so in a larger supercell, of 190 atoms whose images lie 13.7 Å apart, and corrected them likewise. That changed their energies by +0.35 eV at +5, −0.13 eV at +4, −0.12 eV at +3, 0.00 eV at +2, −0.13 eV at +1, −0.15 eV at 0, −0.19 eV at −1, −0.14 eV at −2 and −0.06 eV at −3. HSE06 wasn't run in that cell, and its energies at those charges are given the same changes. A still larger cell might move a level by up to as much again, either way.", "As the Fermi level rises through the gap, the defect's charge seems to go from +5 to +3, then −3. (+5/+3) lies 2.85 eV above the valence-band top and 2.55 eV below the conduction-band bottom. It takes more than one electron at once (negative U), and there the charge +4 lies 0.72 eV higher. (+3/−3) isn't settled: at a charge of +1, a further electron may well be held like the one before it, but this method can't show by how much. The charge of −3 may not be stable at all, since the state at a charge of +1 may lie lower.", "Counting from the valence-band top, the study from r²SCAN's energies, in HSE06's gap of 5.39 eV on r²SCAN's structure, has (+5/+3) at 2.73 eV; (+3/−3) unsettled at 4.61 eV.", "At a charge of −3, it has 2 Li at 2.24 to 2.46 Å, 4 Ta at 2.42 to 2.62 Å and 4 O at 2.52 to 2.71 Å, and one O atom has moved 1.3 Å away from it. At a charge of +3, it has 3 O at 1.57 Å, and one Ta atom has moved 1.6 Å away from it. At a charge of +5, it has 6 O at 1.72 Å.", "At a charge of −1 it can rearrange, but the best such structure that was found misses being stable by 0.39 eV where it comes nearest: it has 1 O at 1.73 Å, and one Li atom has moved 1.1 Å away from it.", "The defect's own relaxation in HSE06 gained 0.03 eV at +5, 0.04 eV at +4, 0.03 eV at +3, 0.18 eV at +2, 0.04 eV at +1, 0.03 eV at 0, 0.08 eV at −1, 0.04 eV at −2 and 0.02 eV at −3.", "The following capture's numbers are only for information, and aren't settled, since one of its two states isn't counted as stable. At a charge of +2 the defect can capture a hole from the valence-band top, which frees 4.99 eV. The atoms then move, by 1.5 amu^½ Å in mass-weighted distance, and give 0.41 eV to phonons, so the emission peaks at 4.58 eV. Of that relaxation, 0.28 eV is the correction for the cell's size, mostly for the ions' polarisation beyond it. The motion and its forces are only those within the cell. By the forces that set off that motion, the phonons' mean energy is 80 meV, and so the Huang–Rhys factor is 5.1. That makes the band 0.43 eV wide at half its height in the cold, and 0.45 eV at 300 K. The two states' parabolas cross 12.9 eV up, which is the classical barrier to capture without light. Any error in HSE06's gap passes into these energies. This capture is at the level (+3/+2), 4.99 eV above the valence-band top and 0.41 eV below the conduction-band bottom. That isn't among the levels above, since the state at a charge of +2 misses being stable by 0.31 eV where it comes nearest. In that state, with one unpaired electron and 64% of the atoms' spin on four Ta, it has 3 O at 1.57 Å, and one Ta atom has moved 1.6 Å away from it.", "At a charge of +5 the correction for the cell's size is 1.7 eV. It takes the charge as a point, and hasn't been tested here at so high a charge, so what rests on that state is less sure than usual.", "These further numbers aren't settled. By HSE06's own states, at +5, +4, +3, +2, +1, 0, −1, −2 and −3, (+3/−3) lies 0.72 eV below the conduction-band bottom, and (+2/+1) lies 0.29 eV inside the conduction band. The energy of so spread an electron depends on the cell. At its one k-point, the perfect crystal's lowest empty level lies 0.09 eV above the conduction-band bottom, and the electron gains up to 0.16 eV by exchange with itself.", "This defect has no settled list of stable charges in r²SCAN or HSE06, so the functionals aren't compared on those, or on whether it has donor or acceptor levels. The one level that can be compared is (+5/+3): r²SCAN, HSE06 and DD-RSH-CAM put it 51%, 53% and 55% of the way up their gaps, and differ by 4% of the gap. Levels that aren't settled in r²SCAN or HSE06 are left out of this comparison, and the functionals may differ more on those. These results aren't independent: each hybrid starts from r²SCAN's structures and spins and tries no other charge, and r²SCAN takes HSE06's band edges.", "The remaining notes are on the crystal's structure and ground state.", "Learned potentials relaxed some other structures of this formula and put them higher, and DFT didn't calculate them, so one may still be lower."]}, "run_times": {"this_property": ["Our DFT code, r²SCAN single point (10 atoms, 108 k-points): 4 s on 4 vCPUs (Intel Xeon 6975P-C).", "Our DFT code, HSE06 single point with band energies (10 atoms, 4×4×4 k-mesh, bands at 3 k-points): 14 s on 16 vCPUs (Intel Xeon).", "Our DFT code, r²SCAN single point with band energies (10 atoms, 6×6×6 k-mesh, bands at 4 k-points): 6 s on 4 vCPUs (AMD EPYC 9R45).", "Our DFT code, r²SCAN DFPT Γ-point phonons, permittivity and Born charges with their ground state (10 atoms, 108 k-points, further k-points of its own for the field's response): 42 s on 4 vCPUs (Intel Xeon Platinum 8259CL).", "pydefect, finite-size charge corrections, 71 runs: 1 to 5 s each on 4 vCPUs (AMD EPYC), summing to 3.0 min.", "Its runs, timed or not, include those on the perfect crystal, and the semilocal search for the defect's structures."]}}